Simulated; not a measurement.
{"formula": "Sr3MgTa2O9", "space_group": "P-3m1", "property": "relaxed structure and formation energy", "method": {"name": "r²SCAN", "program": "dft", "known_error": "On oxides and halides in our tests, it missed measured formation enthalpies by 0.07 eV per atom and volumes by 1% on average. Its competing phases and elements may have used one too. Put on one zero, their energies agreed within 0.13 meV per atom in nine of ten, but about one magnetic run in fifty ended in another state."}, "notes": ["A learned potential took the relaxation's first steps, and DFT finished it. No distortion of lower symmetry was looked for, except any that an order of spins or orbitals brings, so the crystal may be unstable against one.", "The values with spin–orbit coupling rest on a further run, with no atom moved. All the others leave it out.", "The hull is built from a list of measured and predicted phases of these elements, in the same method. Most of those were relaxed by a learned potential and then loosely by DFT, which in a few left the potential's cell as it was.", "In our tests the cohesive energies of 22 transition metals missed by 0.4 eV per atom on average, and a compound carries its elements' errors in proportion.", "A label such as Sr1 counts that element's sites, in the structure's order.", "The formation energy is relative to fcc Sr (ferromagnetic in r²SCAN, unlike the real metal; the moments lower that metal by about 8 meV per Sr atom), hcp Mg, bcc Ta and O₂ molecules.", "A real form can lie above another if it is made at high pressure or temperature. DFT can also misrank two forms, as r²SCAN puts rutile above anatase, and hcp Co above bcc.", "In a wide-gap oxide of Ti, V, Nb, Ta, Mo or W, the gap in r²SCAN is typically 0 to 15% below the measured edge of absorption, by our tests."], "structure": {"cell": {"a": 5.656, "c": 6.954}, "sites": [["Sr", "1a", 0, 0, 0], ["Sr", "2d", "1/3", "2/3", 0.3376], ["Mg", "1b", 0, 0, 0.5], ["Ta", "2d", "1/3", "2/3", 0.8209], ["O", "3e", 0.5, 0, 0], ["O", "6i", 0.1692, 0.8308, 0.672]], "relaxed_in": "r²SCAN", "before_relaxation": {"source": "a calculated one from the Materials Project", "space_group": "P-3m1", "cell": {"a": 5.72, "c": 7.033}, "sites": [["Sr", "1a", 0, 0, 0], ["Sr", "2d", "1/3", "2/3", 0.3263], ["Mg", "1b", 0, 0, 0.5], ["Ta", "2d", "1/3", "2/3", 0.8189], ["O", "3e", 0.5, 0, 0], ["O", "6i", 0.1685, 0.8315, 0.6729]]}}, "values": {"formation_energy_eV_per_atom": -3.307, "energy_above_hull_meV_per_atom": 10, "cohesive_energy_eV_per_atom": 6.55, "band_gap_eV": 3.87, "gap_is_direct": false, "least_direct_gap_eV": 4.11, "density_g_per_cm3": 6.84, "volume_Å3_per_atom": 12.84, "magnetic_order": "none", "formation_energy_with_spin_orbit_eV_per_atom": -3.306, "band_gap_with_spin_orbit_eV": 3.79, "least_direct_gap_with_spin_orbit_eV": 4.03, "dimensions_of_bonding": 3, "is_polar": false, "nearest_neighbours_Å": {"Ta–O": 1.91, "Mg–O": 2.04, "Sr–O": 2.82}, "neighbours": {"Sr1": "12 O (6 at 2.82 and 6 at 2.83 Å) [SrO₁₂ cuboctahedron]", "Sr2": "12 O (9 at 2.83 and 3 at 2.86 Å) [SrO₁₂ cuboctahedron]", "Mg": "6 O at 2.04 Å [MgO₆ octahedron]", "Ta": "6 O (3 at 1.91 and 3 at 2.05 Å) [TaO₆ octahedron, angles 87 to 93°]", "O1": "2 Ta at 2.05 Å (180° apart) and 4 Sr (2 at 2.83 and 2 at 2.86 Å)", "O2": "1 Ta at 1.91 Å, 1 Mg at 2.04 Å and 4 Sr (1 at 2.82 and 3 at 2.83 Å)"}, "shortest_distances_of_other_pairs_Å": {"Sr–Ta": 3.36, "Sr–Mg": 3.46, "Mg–Ta": 3.95, "Sr–Sr": 3.97}, "lowest_mixture_of_other_formulas": [{"formula": "Sr5Ta4O15", "space_group": "P-3c1", "share_of_atoms": 0.533, "formation_energy_eV_per_atom": -3.329, "structure_is_from": "the Materials Project"}, {"formula": "Sr4Ta2O9", "space_group": "P2_1/c", "share_of_atoms": 0.333, "formation_energy_eV_per_atom": -3.276, "structure_is_from": "Alexandria"}, {"formula": "MgO", "space_group": "Fm-3m", "share_of_atoms": 0.133, "formation_energy_eV_per_atom": -2.973, "structure_is_from": "the Materials Project"}], "energy_above_that_mixture_meV_per_atom": -44}, "notes_on_the_results": {"notes": ["Through its 12 O, Sr1 shares faces with 6 Sr, 2 Mg and 6 Ta, and corners with 12 Sr. Through its 12 O, Sr2 shares faces with 6 Sr, 3 Mg and 5 Ta, and corners with 12 Sr. Through its 6 O, Mg shares faces with 8 Sr, and corners with 6 Ta. Through its 6 O, Ta shares faces with 8 Sr, and corners with 3 Mg and 3 Ta (Ta–O–Ta 180°).", "The crystal lies 10 meV per atom above another structure of this formula, one from our own calculations in space group P-3c1. That structure has a formation energy of −3.318 eV per atom and 12.8 Å³ per atom, and is listed with 30 atoms in its primitive cell. On its own mesh of k-points, that structure's gap is 4.1 eV in r²SCAN.", "The relaxed crystal is itself among the listed phases, one from the Materials Project, and the Materials Project or the COD lists a sample in its space group.", "No moments survive from a start with parallel spins.", "The band gap is indirect, from A to Γ. The least direct gap lies at a point near k = (0, 0, 0.19). Here k is in the reciprocal axes of the conventional cell."]}, "run_times": {"relaxation_and_ground_state": ["r²SCAN single point, 3 runs (15 atoms): from 6 s (36 k-points) to 13 s (243 k-points) on 4 vCPUs (AMD EPYC), summing to 28 s.", "r²SCAN relaxation (15 atoms, 4×4×4 k-mesh, 5 steps): 10 s on 4 vCPUs (AMD EPYC).", "r²SCAN single point with band energies, 2 runs (15 atoms, 4×4×4 k-mesh): 7 s (bands at 18 k-points) and 12 s (bands at 39 k-points) on 4 vCPUs (AMD EPYC).", "r²SCAN+SOC single point with band energies (15 atoms, 36 k-points, bands at 10 k-points): 7 s on 16 vCPUs (AMD EPYC).", "Together these used 5.7 vCPU-minutes."]}}